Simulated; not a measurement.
{"material": "amorphous SiO₂/largely crystalline HfO₂ with an oxide layer of 50% Li and 50% P", "family": "dipole layers between amorphous silica and largely crystalline hafnia", "design": {"dopant": "Li", "codopant": "P", "share": 50}, "added_cations_1e14_per_cm2": {"Li": 3.63, "P": 3.63}, "method": "Learned potentials made this structure. NEP89 quenched the two films, and PET-MAD relaxed them, and then, with every mass set to 25 u, melted the middle of the stack at 5000 K, held it at 3200 K for 4.5 ps, cooled it to 1400 K in 9 ps and then to 100 K, and relaxed it. r²SCAN at 500 eV (PAW, Γ point, dipole correction) then relaxed it for up to 12 steps, towards 0.12 eV/Å. Atoms tagged 0 stayed where the potentials put them, and those tagged 2 moved as one body. The undoped stacks' and crystalline oxides' values were calculated beforehand in the DFT code, with the same PAW files. A threshold shift is the vacuum step of a blank, which is the same stack with a layer of HfO₂, less this stack's. In trials with P alone, no chain of bonds joined the silica to the hafnia in 3 of 16 cells. The shift of such a cell is that of two separate faces with the oxide between them, and not of a bonded gate stack.", "check_against_measurements": "This method missed its check: for six elements, differences between mean shifts were 0.32 V off, where 0.25 was allowed and predicting no change gives 0.44. That supports a large change's direction, and not its size. The other quantities are unchecked. No measured shift was compared for Li. No measured shift was compared for P.", "limits": "There is no silicon channel, gate metal or fixed charge, and the layer was put at the interface by hand. The potentials have no explicit long-range electrostatics. PET-MAD's energies favour large dipoles more than r²SCAN's do, so it probably exaggerates differences between layers. The slab's free faces can set its gap. The melt's height is fixed by an assumed volume for each oxide, which the added thickness mostly repeats.", "note": "This is one small glass. Its step scatters from glass to glass by 0.6 to 1.2 V, depending on the layer, so only the mean of many is a prediction. A state's shares are as the DFT code divides it among the atoms, and another division would give other shares.", "zero_of_the_shifts": "The blank only adds HfO₂ to HfO₂, which should shift nothing, yet its vacuum step lies 0.26 ± 0.05 V from that of the stack with no layer, for an unknown cause. So the zero of these shifts is unsure by about that much, and those from the blank were mostly more negative than the measured ones.", "threshold_shift_of_all_cells_V": {"mean": -0.717, "standard_error": 0.1, "cells": 127, "mean_from_the_stack_with_no_layer": -0.445}, "r2SCAN": {"vacuum_step_hafnia_less_silica_eV": -0.091, "slab_gap_eV": 3.358, "highest_filled_state_shares": {"Si": 0.0, "O": 0.93, "Hf": 0.06, "P": 0.0, "Li": 0.01}, "lowest_empty_state_shares": {"Si": 0.37, "O": 0.6, "Hf": 0.02, "P": 0.0, "Li": 0.01}, "threshold_shift_V": -1.525, "largest_force_left_eV_per_angstrom": 0.09, "dopants": {"Li": {"effective_coordination_number": 3.29, "oxygen_bond_angstrom": 1.978, "share_of_its_oxygens_on_Si": 0.0, "share_of_its_oxygens_on_Hf": 0.71}, "P": {"effective_coordination_number": 3.91, "oxygen_bond_angstrom": 1.54, "share_of_its_oxygens_on_Si": 0.12, "share_of_its_oxygens_on_Hf": 0.62}}, "Si_O_Si_bridges": 47, "oxygens_on_one_Si": 2, "O_O_bonds": 0}, "structure_from_the_learned_potentials": {"cell_angstrom": [10.5, 10.5, 29.0], "elements": "Si O Si O O O O O O Si O O O O Si Si O Si O Si O O O O Si O Si Si O O Si O O Si Si Si O O O Si O Si O O O Si Si Si Si O O O O O O O O O O O Si Si O O Si O O Si O O O O Hf O O O O O O O O O O O Hf Hf Hf O Hf O O O O O Hf Hf O O Hf O Hf O O O Hf O O O O Hf Hf O O Hf O O O O Hf Hf O O Hf Hf O O Hf O O Hf O O O Hf Hf O O O Hf O Hf O Hf O P O O Li Li O O O O O O Li Li O P O P O O P", "tags": "11101010110010101110000110000110000010011010110111100110111000100001110011112122211211121222111221212222121122212221211121121112211112211221222211111111111111111111", "positions_angstrom": [[5.037, 9.575, 11.746], [0.126, 0.513, 10.263], [0.292, 10.227, 11.709], [9.895, 1.526, 6.221], [5.889, 2.656, 12.336], [2.95, 8.216, 5.499], [4.138, 8.89, 12.881], [3.954, 6.67, 8.923], [8.527, 3.084, 12.484], [9.687, 4.209, 12.728], [7.539, 0.433, 5.452], [5.524, 9.154, 5.424], [1.103, 8.789, 11.708], [8.316, 4.594, 7.864], [7.935, 9.316, 11.52], [4.426, 3.384, 8.746], [3.165, 2.448, 12.616], [7.225, 4.547, 9.032], [1.699, 2.483, 10.504], [0.412, 2.685, 6.764], [1.203, 8.597, 7.41], [1.874, 0.763, 8.388], [1.94, 2.366, 6.347], [7.471, 5.975, 9.782], [7.97, 6.132, 11.319], [10.326, 4.081, 6.199], [7.068, 9.426, 5.894], [8.041, 10.284, 8.493], [0.317, 2.795, 8.392], [5.086, 8.719, 10.345], [1.61, 2.367, 12.104], [9.375, 7.399, 7.444], [2.1, 6.208, 6.993], [9.219, 7.242, 5.827], [4.06, 9.236, 6.153], [2.875, 1.327, 7.198], [8.512, 10.022, 15.989], [3.12, 4.274, 8.418], [8.546, 5.795, 5.502], [7.12, 3.552, 11.808], [6.569, 9.693, 12.332], [1.636, 7.568, 6.22], [8.014, 7.7, 11.629], [5.764, 4.244, 8.393], [7.38, 3.415, 10.202], [4.492, 2.163, 11.676], [8.265, 1.59, 6.329], [4.053, 8.268, 9.163], [1.391, 7.853, 10.349], [4.414, 2.988, 10.302], [7.736, 9.971, 10.039], [0.289, 7.352, 5.294], [3.415, 0.221, 6.154], [9.436, 5.453, 11.696], [2.613, 8.725, 9.75], [9.588, 9.929, 8.158], [6.931, 5.153, 12.15], [4.51, 0.571, 11.418], [9.261, 9.953, 12.202], [7.849, 1.303, 7.908], [10.303, 8.498, 8.207], [2.657, 5.803, 8.468], [1.674, 6.293, 9.772], [7.112, 9.356, 7.526], [8.732, 4.411, 6.32], [4.313, 8.902, 7.704], [8.168, 8.371, 5.292], [0.927, 1.623, 9.372], [1.046, 0.902, 12.596], [10.403, 8.061, 9.732], [4.19, 2.051, 7.844], [7.878, 3.098, 5.828], [2.464, 7.25, 19.492], [2.9, 7.104, 14.101], [2.867, 8.816, 18.236], [6.171, 10.359, 16.087], [0.765, 4.28, 23.707], [4.52, 6.092, 16.61], [4.266, 4.281, 23.707], [0.766, 9.53, 23.707], [9.518, 1.871, 21.698], [4.226, 0.777, 20.176], [9.9, 3.472, 18.785], [7.766, 9.529, 23.706], [7.536, 9.867, 17.776], [4.072, 4.757, 18.251], [1.145, 10.084, 18.518], [4.267, 9.529, 23.707], [9.495, 7.262, 19.636], [6.017, 9.846, 21.887], [6.015, 1.873, 21.698], [9.517, 9.846, 21.886], [7.675, 0.565, 20.067], [9.746, 0.097, 18.229], [7.695, 1.283, 15.687], [2.516, 8.379, 23.278], [4.263, 7.089, 23.645], [8.071, 8.407, 19.024], [9.517, 3.13, 23.28], [9.581, 6.054, 18.012], [4.267, 5.714, 22.177], [7.768, 4.28, 23.708], [7.769, 7.088, 23.648], [4.268, 1.839, 23.654], [4.333, 10.045, 17.024], [2.516, 4.598, 21.889], [4.094, 6.037, 19.861], [0.869, 0.975, 19.99], [9.517, 4.594, 21.885], [6.017, 3.129, 23.28], [9.517, 8.378, 23.278], [7.516, 3.145, 19.626], [0.766, 7.088, 23.651], [4.268, 0.467, 22.182], [2.511, 7.125, 21.693], [0.346, 4.179, 16.203], [0.767, 1.839, 23.653], [6.346, 5.723, 18.008], [8.057, 4.656, 18.472], [2.805, 2.045, 19.633], [2.518, 1.877, 21.699], [2.354, 6.055, 17.89], [9.243, 1.682, 19.444], [2.516, 3.131, 23.282], [2.333, 3.61, 18.431], [6.772, 7.028, 15.755], [0.752, 4.838, 18.099], [6.018, 4.597, 21.889], [6.017, 7.122, 21.695], [5.968, 1.794, 19.521], [5.674, 0.098, 18.417], [4.496, 3.281, 19.711], [7.986, 5.887, 20.082], [7.768, 0.464, 22.18], [0.766, 5.716, 22.177], [2.646, 0.82, 17.996], [0.825, 5.899, 19.999], [7.767, 1.838, 23.649], [0.768, 0.466, 22.18], [3.95, 1.281, 15.785], [7.769, 5.713, 22.178], [9.52, 7.122, 21.695], [6.016, 8.379, 23.277], [2.518, 9.85, 21.89], [5.857, 6.803, 16.908], [9.386, 2.406, 15.125], [7.742, 1.542, 17.646], [6.382, 7.297, 19.708], [2.611, 0.89, 14.419], [2.254, 9.604, 14.444], [6.083, 2.445, 15.13], [8.307, 4.202, 16.433], [9.466, 4.764, 14.251], [4.351, 8.739, 15.378], [0.696, 8.474, 19.623], [3.609, 5.609, 14.956], [6.372, 8.763, 15.017], [0.666, 3.558, 12.65], [4.712, 2.654, 15.817], [5.032, 3.016, 17.326], [3.295, 8.534, 14.239], [5.671, 8.129, 17.718], [3.863, 3.744, 15.235], [9.501, 3.875, 15.547]]}, "structure_after_r2SCAN": {"cell_angstrom": [10.5, 10.5, 29.0], "elements": "Si O Si O O O O O O Si O O O O Si Si O Si O Si O O O O Si O Si Si O O Si O O Si Si Si O O O Si O Si O O O Si Si Si Si O O O O O O O O O O O Si Si O O Si O O Si O O O O Hf O O O O O O O O O O O Hf Hf Hf O Hf O O O O O Hf Hf O O Hf O Hf O O O Hf O O O O Hf Hf O O Hf O O O O Hf Hf O O Hf Hf O O Hf O O Hf O O O Hf Hf O O O Hf O Hf O Hf O P O O Li Li O O O O O O Li Li O P O P O O P", "tags": "11101010110010101110000110000110000010011010110111100110111000100001110011112122211211121222111221212222121122212221211121121112211112211221222211111111111111111111", "positions_angstrom": [[5.099, 9.659, 11.72], [0.109, 0.536, 10.259], [0.313, 10.244, 11.701], [9.895, 1.526, 6.221], [6.015, 2.716, 12.341], [2.95, 8.216, 5.499], [4.066, 9.271, 12.89], [3.954, 6.67, 8.923], [8.713, 3.21, 12.519], [9.928, 4.321, 12.559], [7.539, 0.433, 5.452], [5.524, 9.154, 5.424], [1.095, 8.786, 11.702], [8.316, 4.594, 7.864], [7.98, 9.327, 11.501], [4.426, 3.384, 8.746], [3.304, 2.374, 12.613], [7.224, 4.557, 9.039], [1.888, 2.346, 10.449], [0.412, 2.685, 6.764], [1.203, 8.597, 7.41], [1.874, 0.763, 8.388], [1.94, 2.366, 6.347], [7.435, 6.012, 9.745], [8.06, 6.164, 11.239], [10.326, 4.081, 6.199], [7.068, 9.426, 5.894], [8.041, 10.284, 8.493], [0.317, 2.795, 8.392], [5.068, 8.708, 10.374], [1.76, 2.298, 12.056], [9.375, 7.399, 7.444], [2.1, 6.208, 6.993], [9.219, 7.242, 5.827], [4.06, 9.236, 6.153], [2.875, 1.327, 7.198], [9.602, 10.443, 15.742], [3.12, 4.274, 8.418], [8.546, 5.795, 5.502], [7.263, 3.621, 11.867], [6.621, 9.635, 12.338], [1.636, 7.568, 6.22], [8.134, 7.725, 11.559], [5.764, 4.244, 8.393], [7.456, 3.471, 10.238], [4.641, 2.212, 11.649], [8.265, 1.59, 6.329], [4.054, 8.268, 9.171], [1.39, 7.857, 10.345], [4.479, 3.09, 10.319], [7.735, 9.994, 10.036], [0.289, 7.352, 5.294], [3.415, 0.221, 6.154], [9.549, 5.476, 11.463], [2.607, 8.73, 9.739], [9.588, 9.929, 8.158], [7.076, 5.226, 12.17], [4.761, 0.662, 11.226], [9.278, 9.999, 12.205], [7.849, 1.303, 7.908], [10.303, 8.498, 8.207], [2.657, 5.803, 8.468], [1.678, 6.302, 9.77], [7.112, 9.356, 7.526], [8.732, 4.411, 6.32], [4.313, 8.902, 7.704], [8.168, 8.371, 5.292], [0.944, 1.619, 9.37], [1.113, 0.882, 12.572], [10.406, 8.063, 9.725], [4.19, 2.051, 7.844], [7.878, 3.098, 5.828], [3.458, 7.576, 19.26], [3.39, 7.449, 14.451], [3.897, 9.158, 18.066], [7.216, 10.59, 15.848], [1.771, 4.617, 23.455], [5.523, 6.287, 16.328], [5.273, 4.617, 23.455], [1.772, 9.866, 23.456], [10.524, 2.208, 21.446], [5.232, 1.096, 19.915], [10.908, 3.81, 18.49], [8.773, 9.865, 23.455], [8.603, 10.237, 17.525], [5.049, 5.061, 18.038], [2.14, 10.408, 18.18], [5.274, 9.866, 23.455], [10.484, 7.618, 19.387], [7.024, 10.183, 21.636], [7.021, 2.21, 21.446], [10.524, 10.182, 21.635], [8.693, 0.896, 19.803], [10.727, 0.452, 17.994], [8.672, 1.617, 15.43], [3.522, 8.715, 23.026], [5.27, 7.425, 23.393], [9.05, 8.724, 18.736], [10.524, 3.466, 23.028], [10.559, 6.399, 17.784], [5.273, 6.05, 21.925], [8.775, 4.616, 23.456], [8.775, 7.424, 23.396], [5.274, 2.176, 23.402], [5.341, 10.305, 16.83], [3.523, 4.935, 21.637], [5.084, 6.357, 19.631], [1.888, 1.272, 19.715], [10.524, 4.93, 21.633], [7.023, 3.465, 23.029], [10.524, 8.715, 23.027], [8.545, 3.456, 19.401], [1.773, 7.424, 23.4], [5.274, 0.804, 21.93], [3.517, 7.461, 21.442], [1.215, 4.716, 15.854], [1.774, 2.175, 23.401], [7.318, 6.042, 17.799], [9.045, 4.998, 18.277], [3.798, 2.351, 19.38], [3.525, 2.213, 21.448], [3.359, 6.397, 17.637], [10.263, 2.038, 19.216], [3.523, 3.467, 23.03], [3.292, 3.94, 18.206], [7.728, 7.348, 15.544], [1.734, 5.208, 17.816], [7.024, 4.933, 21.638], [7.024, 7.459, 21.444], [6.977, 2.111, 19.266], [6.697, 0.408, 18.166], [5.494, 3.594, 19.464], [8.978, 6.241, 19.85], [8.774, 0.8, 21.928], [1.773, 6.052, 21.926], [3.651, 1.148, 17.729], [1.816, 6.232, 19.735], [8.773, 2.174, 23.398], [1.775, 0.803, 21.929], [4.984, 1.536, 15.574], [8.775, 6.05, 21.926], [10.526, 7.458, 21.444], [7.023, 8.716, 23.026], [3.524, 10.187, 21.638], [6.803, 7.076, 16.677], [10.354, 2.797, 14.927], [8.704, 1.897, 17.38], [7.342, 7.604, 19.442], [3.302, 1.298, 14.797], [3.008, 9.948, 15.12], [7.035, 2.78, 14.883], [9.198, 4.547, 16.253], [10.052, 5.087, 13.991], [5.269, 9.036, 15.099], [1.678, 8.809, 19.308], [4.339, 5.864, 14.895], [7.202, 9.018, 14.759], [0.85, 3.586, 12.376], [5.667, 2.943, 15.58], [5.985, 3.333, 17.072], [3.863, 8.856, 14.465], [6.511, 8.374, 17.481], [4.738, 3.96, 14.978], [10.357, 4.283, 15.314]]}, "run_times": ["melt and quench of 2 cells with the learned potential PET-MAD, 64 runs (164 atoms): 2,331 to 5,961 s each on 4 vCPUs (AMD EPYC, Intel Xeon).", "r²SCAN relaxation, 128 runs (164 atoms): 110 to 1,378 s each on 16 vCPUs (AMD EPYC, Intel Xeon).", "HSE06 single point, 4 runs (164 atoms): 411 to 694 s each on 16 vCPUs (AMD EPYC, Intel Xeon)."]}